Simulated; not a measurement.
{"formula": "BaSe", "space_group": "Pm-3m", "property": "surface energy and band edges", "of": {"face": "(1 1 1)", "termination": "half a plane of Ba, with Se at 1.14 Å beneath it as cut"}, "method": {"name": "r²SCAN+rVV10 on a slab, with HSE06 for the band edges that are marked so", "program": "dft", "known_error": "In our tests on ten faces, ionisation energies were on average 0.4 eV off in HSE06 and 0.8 in r²SCAN, and up to 1.1 and 1.7 too low (MgO), and seven faces' affinities 0.3 and 0.4 eV off on average, and up to 0.9 and 1.2; the surface energy is untested."}, "notes": ["The cut leaves half of one plane on each side, and a face that ends in a whole plane can have very different values.", "The cut breaks 22.2 Ba–Se (3.42 Å) bonds per nm², for the two new faces together.", "The slab is bare and stoichiometric. A learned potential (PET-OMat) chose its cut and starting positions, from which r²SCAN+rVV10 relaxed it, with its middle held. A reconstruction may have been missed.", "The remaining notes are on the crystal's structure and ground state.", "A real form can lie above another if it is made at high pressure or temperature. DFT can also misrank two forms, as r²SCAN puts rutile above anatase, and hcp Co above bcc.", "The gap in r²SCAN+rVV10 is typically 20 to 30% too narrow, by our tests."], "structure": {"cell": {"a": 3.953}, "sites": [["Ba", "1a", 0, 0, 0], ["Se", "1b", 0.5, 0.5, 0.5]], "relaxed_in": "r²SCAN+rVV10", "starting_structure": "a calculated one from the Materials Project", "slab": {"atoms": 40, "thickness_A": 22.8, "surface_cell": {"a": 5.59, "b": 9.68, "gamma": 90.0}}}, "values": {"surface_energy_J_per_m2": 0.61, "ionisation_energy_eV": 3.74, "electron_affinity_eV": 2.14, "ionisation_energy_hse06_eV": 3.95, "electron_affinity_hse06_eV": 1.9, "gap_at_face_eV": 1.6, "tensile_surface_stress_averaged_over_directions_N_per_m": 0.6, "outer_atoms_move_out_from_slab_middle_A": {"Ba": -0.32}}, "measured": ["Measured on BaSe (cubic, Fm-3m): electron affinity 0.95 eV (298 K).", "Measured on BaSe (cubic, Fm-3m): ionisation energy 4.7 eV (298 K, photoelectric threshold)."], "ground_state": {"method": "r²SCAN+rVV10", "program": "dft", "energy_above_hull_meV_per_atom": 154, "magnetic_order": "none"}, "notes_on_the_results": {"notes": ["Another cut of this face gives 0.65 J/m².", "The remaining notes are on the crystal's structure and ground state.", "The crystal lies 154 meV per atom above another structure of this formula, a measured one (COD 9008601) in space group Fm-3m."]}, "run_times": {"this_property": ["The learned potential PET-OMat, first guess at the structure, which DFT may not use (2 atoms): 8 s on 4 vCPUs (AMD EPYC).", "The learned potential PET-OMat, screening and relaxations of candidate slabs, 3 runs (at most 128 atoms): from 21 s (1 face) to 2.0 min (8 faces) on 16 vCPUs (AMD EPYC), summing to 2.7 min.", "r²SCAN+rVV10 relaxation in a fixed cell, 9 runs (cell with vacuum): from 8 s (16 atoms, 15 k-points, 2 steps) to 57 s (56 atoms, 6 k-points, 5 steps) on 16 vCPUs (AMD EPYC), summing to 4.8 min.", "r²SCAN+rVV10 relaxation in a fixed cell (12 atoms, 15 k-points, cell with vacuum, 4 steps): 19 s on 4 vCPUs (AMD EPYC).", "r²SCAN+rVV10 single point, 9 runs: from 6 s (2 atoms, 180 k-points) to 29 s (16 atoms, 24 k-points, cell with vacuum) on 4 vCPUs (AMD EPYC), summing to 2.2 min.", "r²SCAN+rVV10 single point, 10 runs (cell with vacuum): from 10 s (28 atoms, 12 k-points) to 51 s (56 atoms, 6 k-points) on 16 vCPUs (AMD EPYC), summing to 3.4 min.", "r²SCAN+rVV10 single point with band energies, 5 runs (cell with vacuum): from 25 s (16 atoms, 24 k-points, bands at 33 k-points) to 1.9 min (56 atoms, 6 k-points, bands at 14 k-points) on 16 vCPUs (AMD EPYC), summing to 5.0 min.", "r²SCAN+rVV10 single point with band energies, 2 runs (2 atoms, bands at 1 k-point): 4 s (108 k-points) and 5 s (128 k-points) on 4 vCPUs (AMD EPYC).", "HSE06 single point (2 atoms, 128 k-points): 6 s on 16 vCPUs (AMD EPYC).", "HSE06 single point, 5 runs (cell with vacuum): from 17 s (12 atoms, 12 k-points) to 2.1 min (40 atoms, 4 k-points) on 16 vCPUs (AMD EPYC), summing to 5.4 min.", "Together these used 5.9 vCPU-hours.", "These runs were for 5 cuts of its faces together."]}}